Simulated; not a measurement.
{"molecule": "BH3(OMe2)", "what": "The cross section and rate for the ionisation of (dimethyl ether)trihydridoboron by electrons, with its polarisability, in the gas", "formula": "C2H9BO", "ligands": {"OMe2": "dimethyl ether"}, "about": "Each species is calculated as one molecule in vacuum, in its lowest form found. Molecules are chosen to fill series, and some have never been made.", "series": ["The ions of MH3(OMe2), in the gas", "The ions of B(OMe2)X3, in the gas", "The ions of BH3L (L neutral), in the gas"], "method": {"structure": "The lowest form found of the neutral, a singlet, from starts that the learned potential OrbMol-v2 proposed. It was relaxed in ωB97X-D3(BJ), in PySCF.", "cross_section": "The binary-encounter-Bethe (BEB) model of Kim and Rudd (Phys. Rev. A 50, 3954), a formula with no fitted constant, on the binding and kinetic energies of Hartree–Fock orbitals from PySCF 2.15.1. Those are in def2-TZVP. The level with the largest share (96%) of the orbital that ωB97X-D3(BJ)'s ion lacks is moved to ωB97M-V's vertical ionisation energy, as is any that lies above that, and the others keep Hartree–Fock's energies, which are often too deep. The rates depend strongly on those levels, so they're rougher than the peak. It's the total over all the ions that a collision gives, but leaves out excitation followed by autoionisation. Orbitals of like energies are listed together.", "on_G₀W₀'s_levels": "The same sum, on ωB97X-D3(BJ)'s orbitals in that basis, with their binding energies from PySCF's G₀W₀ (density-fitted, by analytic continuation), and with no level moved. Each estimates a band of the photoelectron spectrum, without spin–orbit coupling, though beyond about 20 eV a real band often breaks up into satellites. Levels that DFT puts deeper than 40 eV only keep DFT's energies, and are marked so. A level's make-up is Löwdin's, in the free atoms' orbitals.", "dipole_and_polarisability": "ωB97M-V without its VV10 term, in PySCF, with all electrons in x2c-TZVPPall and diffuse functions. The polarisability is the electronic part alone, from the dipole in small static fields."}, "checks_against_measurements": ["On 13 measured peak cross sections of main-group molecules (etchants, CO2 and halides of Si, Ga, Ge and Sn), BEB on Hartree–Fock's levels is off by a mean of 1.54 Å² (20.6%), and it misses the limits that were set beforehand (20% in values, 50% in their differences, and 85% of those with the right sign). Its mean signed error is -9.8%, and its largest is 3.71 Å². Its differences between related molecules are 38% off, and 10 of the 11 that are clearly not zero have the right sign. On those 13, BEB on G₀W₀'s levels is off by 22.7%, and misses the limits too. On 7 more (alcohols, oxides of nitrogen and C2H2), which are too few to judge, the two are off by 12.5% and 20.6%, or 16.1% and 19.5% with a rough value for SiMe4.", "The rates, and the cross sections away from the peak, aren't checked.", "On 240 measured photoelectron bands up to 20 eV, of 50 small closed-shell molecules with no metal (matched in order), G₀W₀ is off by a mean of 0.24 eV (1.6%) and at most 1.0 eV, which passes the limit of 3% that was set beforehand. On 58 measured first bands of closed shells, many with heavy atoms, G₀W₀ is off by a mean of 0.15 eV (1.3%) and at most 0.5 eV, which passes the limit of 3% that was set beforehand. Radicals' aren't checked.", "On 16 measured polarisabilities (of hydrides, halides, three metallocenes and OsO4), ωB97M-V is off by a mean of 0.31 Å³ (3.6%), which passes the limit of 6% that was set beforehand, as do its trends. It had no case like this one, so this counts as unchecked."], "vertical_ionisation_energy_eV": {"ωB97M-V": 10.48, "PBE0-D3(BJ)": 10.24, "r²SCAN-D4": 10.07, "B2GP-PLYP-D3(BJ)": 10.48, "CCSD(T)": 10.64}, "Hartree–Fock_orbitals_[binding_eV,kinetic_eV,electrons]": [[11.3, 23.3, 2, "moved to the ionisation energy"], [11.5, 20.3, 2], [13.6, 46.4, 2], [14.7, 41.5, 2], [15.4, 33.1, 2], [16.1, 28.2, 2], [16.6, 26.1, 2], [18.7, 43.4, 2], [19.2, 38.5, 2], [20.8, 37.3, 2], [25.2, 41.8, 2], [27.5, 40.9, 2], [39.4, 68.5, 2], [205.3, 296.7, 2], [307.7, 436.0, 4], [561.6, 794.4, 2]], "BEB_cross_section_Å²": {"12 eV": 0.269, "15 eV": 1.12, "20 eV": 3.15, "30 eV": 6.53, "50 eV": 9.41, "70 eV": 10.1, "100 eV": 9.89, "200 eV": 7.92, "500 eV": 4.67, "1000 eV": 2.84}, "its_peak": {"eV": 76, "Å²": 10.1}, "BEB_rate_coefficient_for_Maxwellian_electrons_m³_per_s": {"kT = 2 eV": {"value": 1.7e-16, "with_the_methods'_highest_and_lowest_ionisation_energies": [1.6e-16, 2.1e-16]}, "kT = 3 eV": {"value": 1.6e-15, "with_the_methods'_highest_and_lowest_ionisation_energies": [1.5e-15, 1.8e-15]}, "kT = 5 eV": {"value": 1.1e-14, "with_the_methods'_highest_and_lowest_ionisation_energies": [1.1e-14, 1.2e-14]}, "kT = 10 eV": {"value": 6.4e-14, "with_the_methods'_highest_and_lowest_ionisation_energies": [6.4e-14, 6.6e-14]}}, "on_G₀W₀'s_levels": {"G₀W₀_levels_[binding_eV,kinetic_eV,electrons,make-up]": [[10.8, 26.3, 2, "48% H 1s, 36% B 2p"], [11.1, 20.7, 2, "50% H 1s, 44% B 2p"], [12.5, 47.7, 2, "48% O 2p, 28% H 1s"], [13.8, 42.4, 2, "30% O 2p, 30% H 1s"], [14.8, 33.3, 2, "55% C 2p, 36% H 1s"], [15.4, 28.8, 2, "59% C 2p, 37% H 1s"], [15.6, 27.3, 2, "44% H 1s, 31% C 2p"], [17.6, 44.5, 2, "38% C 2p, 36% O 2p"], [17.7, 36.0, 2, "42% C 2p, 33% O 2p"], [19.0, 37.2, 2, "36% O 2p, 24% C 2p"], [22.8, 43.0, 2, "34% C 2s, 33% H 1s"], [24.7, 42.6, 2, "46% C 2s, 27% H 1s"], [33.8, 68.8, 2, "61% O 2s"], [184.9, 296.3, 2, "99% B 1s", "DFT's"], [281.6, 435.6, 4, "99% C 1s", "DFT's"], [525.3, 793.8, 2, "100% O 1s", "DFT's"]], "BEB_cross_section_Å²": {"12 eV": 0.267, "15 eV": 1.25, "20 eV": 3.6, "30 eV": 7.28, "50 eV": 10.3, "70 eV": 11.0, "100 eV": 10.7, "200 eV": 8.52, "500 eV": 5.01, "1000 eV": 3.04}, "its_peak": {"eV": 75, "Å²": 11.0}, "BEB_rate_coefficient_for_Maxwellian_electrons_m³_per_s": {"kT = 2 eV": 1.9e-16, "kT = 3 eV": 1.8e-15, "kT = 5 eV": 1.3e-14, "kT = 10 eV": 7.2e-14}, "agreement": "Its first level, at 10.79 eV, is 3% above ωB97M-V's vertical ionisation energy. Its peak is 9% above that on Hartree–Fock's levels, and its rate at kT = 3 eV is 11% above theirs."}, "in_ωB97M-V": {"dipole_moment_D": 4.7, "mean_polarisability_Å³": 7.62}, "atoms_in_ωB97X-D3(BJ)_Å": "B 0.000 0.000 0.000; H -1.100 -0.488 0.135; H 0.801 -0.307 0.866; H 0.441 -0.027 -1.127; C -0.893 1.871 1.526; O -0.266 1.609 0.264; C 0.906 2.410 0.053; H -1.798 1.255 1.563; H -1.149 2.940 1.582; H -0.214 1.589 2.346; H 1.672 2.154 0.802; H 1.273 2.173 -0.952; H 0.629 3.472 0.125", "run_times": ["ωB97X-D3(BJ) relaxations of a neutral species, with its vibrations, and its single points in four functionals and with spin–orbit coupling, and its ions at that structure, its Hartree–Fock orbitals and its dipole in small fields, in PySCF (13 atoms): 239 s on 4 vCPUs (AMD EPYC).", "ωB97X-D3(BJ) single points of a neutral and its cation, with the neutral's Hartree–Fock orbitals and G0W0 levels, in PySCF (13 atoms): 27 s on 4 vCPUs (AMD EPYC)."]}